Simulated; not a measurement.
{"title": "Infrared bands before and after a step. Later ligand exchange, on hydroxylated α-Al₂O₃(0001), with 15.3 bridging OH per nm²: first HfCl₄ binds at O–H and loses Cl as HCl; then the grafted group loses Cl as HCl to another O–H; and in this step the grafted group loses Cl as HCl to another O–H", "sort": "later ligand exchange", "process": "Steps of this sort occur in a precursor's half-cycle of atomic layer deposition. These molecules and this surface are one of many combinations that were calculated for comparison, and need not be a working process.", "equation": "O–H* + (O)₂HfCl₂* → (O)₃HfCl* + HCl", "notation": "A star marks what is bound to the surface. The atoms before a grafted atom count the surface's hydrogens that its ligands have taken, and it may be bonded to more.", "surface": "hydroxylated α-Al₂O₃(0001), with 15.3 bridging OH per nm², carrying the product of O–H* + HfCl₄ → O–HfCl₃* + HCl, and then of O–H* + O–HfCl₃* → (O)₂HfCl₂* + HCl. Its Hf atom is bonded to two O and two OH of the face's own", "molecules": ["HfCl₄, hafnium tetrachloride", "HCl, hydrogen chloride"], "series": [{"series": "on several surfaces: first HfCl₄ binds at X–H and loses Cl as HCl; then the grafted group loses Cl as HCl to another X–H; and in this step the grafted group loses Cl as HCl to another X–H", "what_changes": "the surface", "here": "hydroxylated α-Al₂O₃(0001), with 15.3 bridging OH per nm²"}, {"series": "on hydroxylated α-Al₂O₃(0001), with 15.3 bridging OH per nm²: first MCl₄ binds at O–H and loses Cl as HCl; then the grafted group loses Cl as HCl to another O–H; and in this step the grafted group loses Cl as HCl to another O–H", "what_changes": "the central atom M", "here": "Hf"}, {"series": "on hydroxylated α-Al₂O₃(0001), with 15.3 bridging OH per nm²: first HfL₄ binds at O–H and loses L as HL; then the grafted group loses L as HL to another O–H; and in this step the grafted group loses L as HL to another O–H", "what_changes": "the ligand L", "here": "Cl"}, {"series": "on hydroxylated α-Al₂O₃(0001), with 15.3 bridging OH per nm²: HfCl₄ loses one Cl after another, the first as it arrives from the gas", "what_changes": "the number of ligands already lost", "here": 2}], "method": {"structures": "The slab was cut from the bulk crystal, with 4 Al–O₃–Al layers, of which the lowest is held. Each outer Al was replaced by three H. Its back is bare and relaxed. The cell has r²SCAN+rVV10's own lattice constants. A learned potential (or in a few steps a rule) proposed the step's product, and r²SCAN+rVV10 in our DFT code relaxed it and the surface before the step. Lower forms may exist. The periodic cell is 12.58 by 12.58 Å at 120°, with about 10 Å of vacuum along z. For this record each method relaxed all but the 35 held atoms again, in that same cell, by our quasi-Newton optimiser on VASP's forces, to 0.015 eV/Å unless a doubt says otherwise.", "dft": "Plane-wave PAW DFT in VASP 6.6.1, with a cutoff of 520 eV, the Γ point alone, Gaussian smearing of 0.01 eV, a dipole correction, and no spin unless a note says so. A value is r²SCAN+rVV10's unless it names another method.", "vibrations": "Each method's force constants are from central differences of its forces, at ±0.03 Å, or ±0.015 Å for an H on C, N, O, F or another H. Only the atoms whose positions are listed move: the added and the reacting groups, some other groups whose bond to H the step stretches, shortens or turns, and some of the atoms that hold them. The others are held in place, and atoms that a translation of the slab relates share their constants.", "bands": "A band gathers nearby modes with one assignment, and gives their summed intensity and their mean wavenumber, weighted by the intensities of r²SCAN+rVV10's modes. Another method's modes, and those with every moving H replaced by D, are matched by overlap, and left out where that is poor. Modes under 300 cm⁻¹ aren't given, nor the slab's own, nor most that are dark because like groups move out of phase. A band's coupling is the kinetic energy that the held neighbours would have as free masses, as a share of its own. It's stated from 4%, where the band is less sure, and the band is left out from 8%, or from 30% for a ligand's own motion. Some that are given still lie among the slab's own phonons, and would mix with them.", "assignments": "Our code makes the assignments, by each bond's share of the potential energy and the bends' kinetic energies. Shares are rough for bends, and for bonds in a ring or a bridge, so a name with a share under half is unsure too. “On” lists a group's bonded neighbours, and a dash says nothing of a bond's order. Symmetric and antisymmetric compare a bridge's bonds to like atoms, and otherwise the like bonds of the atom that is named first. A skeletal bend changes the directions of the named atom's bonds to heavy atoms. Its share is scaled down above 1100 cm⁻¹, where such motion is mostly recoil. A group is called hydrogen-bonded if its H points towards a C, N, O or F within 2.2 Å, and weakly so within 2.6 Å. Those limits are 2.3 and 2.9 Å for a heavier chalcogen or halogen, and 1.8 and 2.05 Å for a hydride. A force constant is the Cartesian one between the bond's two atoms, along the bond, and not a valence one.", "intensities": "An intensity is the usual double-harmonic one, per mole of cells, for only the named directions of the field. The normal one is from the slope of the whole cell's dipole, so it includes the slab's screening, and is that for a field in the vacuum. That slope is found from the forces in fields of ±0.1 V/Å in PBEsol, and otherwise from the displacements. The in-plane one sums both directions, from PBEsol's Born charges by perturbation theory, with no dipole correction. These are rough on so few k-points, and what their sum misses zero by is taken off the slab's own heavy atoms. ", "anharmonicity": "“With anharmonicity” is an estimate for stretches of H, which takes each bond as a Morse oscillator whose exponent is from DFT's forces at ±0.06 Å, with one exponent for all of a carbon's H. It's rough for hydrogen-bonded groups."}, "known_errors": ["Against 27 measured bands of groups on oxides and nitrides, mostly as powders or films, r²SCAN+rVV10's wavenumbers (with anharmonicity for stretches of H, and otherwise harmonic) are a median 1.5% off, or 27 cm⁻¹, with 11 too high. 25 are within 6%, and the worst is 9% off. Of 24 differences of 20 cm⁻¹ or more between like bands, 19 have the right sign, and their median error is 60%. 2 more measured bands couldn't be matched with a calculated one. 1 hadn't finished, and couldn't turn the verdict. That missed our marks, which were a median of 2.5%, nine in ten within 6%, four signs in five, and differences to 50%.", "Intensities weren't checked on surfaces. In 21 measured bands of 8 small gases, r²SCAN+rVV10's are a median 18% off, and lie between 0.7 and 1.6 times the measured ones, which are themselves unsure by 10 to 20%.", "On 10 structures, letting one more shell of atoms move moved the bands above 1200 cm⁻¹ by a median of under 0.1% (at most 0.9%), and moved or split the lower ones by a median 0.7% (at most 7.4%). The former's intensities of over 10 km/mol changed by a median of under 1% (at most 87%).", "On 10 structures, a cutoff of 800 eV with finer grids (or on a metal a finer k-mesh and semicore shells) moved the bands above 1200 cm⁻¹ by a median 0.4% (at most 0.9%), and moved or split the lower ones by a median 0.2% (at most 2.1%). The former's intensities of over 10 km/mol changed by a median 3% (at most 25%).", "Wavenumbers are unscaled, and are for this one structure at rest, with its periodic images moving in phase. Overtones, Fermi resonances, line widths, temperature, other conformers and sites, and coupling to groups that are held are all left out."], "before_the_step": {"moving_atoms": "Al₆HfH₆O₈Cl₂", "modes_given": "22 of 69", "bands": [{"assignment": "O–H stretch of OH on two Al", "at": "O116 O125", "modes": 2, "harmonic_per_cm": {"r²SCAN+rVV10": 3789, "rev-vdW-DF2": 3658, "PBEsol": 3668}, "range_per_cm": [3778, 3806], "with_anharmonicity_per_cm": 3600, "harmonic_with_D_per_cm": 2757, "bond_Å": {"r²SCAN+rVV10": 0.962, "rev-vdW-DF2": 0.973, "PBEsol": 0.974}, "force_constant_eV_per_Å2": 49.0}, {"assignment": "O–H stretch of weakly hydrogen-bonded OH on two Al and Hf", "at": "O128 O132", "modes": 2, "harmonic_per_cm": {"r²SCAN+rVV10": 3676, "rev-vdW-DF2": 3525, "PBEsol": 3510}, "range_per_cm": [3657, 3677], "by_field_per_cm": {"normal": 3657, "in_plane": 3677}, "with_anharmonicity_per_cm": 3478, "harmonic_with_D_per_cm": 2676, "bond_Å": {"r²SCAN+rVV10": 0.969, "rev-vdW-DF2": 0.981, "PBEsol": 0.983}, "force_constant_eV_per_Å2": 45.4, "hydrogen_bond": "2.31 Å from H to Cl or O"}, {"assignment": "O–H stretch of hydrogen-bonded OH on two Al", "at": "O118 O130", "modes": 2, "harmonic_per_cm": {"r²SCAN+rVV10": 3604, "rev-vdW-DF2": 3456, "PBEsol": 3416}, "range_per_cm": [3600, 3613], "with_anharmonicity_per_cm": 3391, "harmonic_with_D_per_cm": 2625, "bond_Å": {"r²SCAN+rVV10": 0.971, "rev-vdW-DF2": 0.983, "PBEsol": 0.986}, "force_constant_eV_per_Å2": 44.6, "hydrogen_bond": "2.18 Å from H to Cl or O"}, {"assignment": "bend of OH on two Al", "at": "O118 O125", "mixed_with": "bend of OH on two Al and Hf (15%)", "modes": 1, "harmonic_per_cm": {"r²SCAN+rVV10": 1054, "rev-vdW-DF2": 1033, "PBEsol": 1039}, "harmonic_with_D_per_cm": 792, "normal_intensity_km_per_mol": {"r²SCAN+rVV10": 0.0, "rev-vdW-DF2": 0.0, "PBEsol": 0.0}}, {"assignment": "bend of OH on two Al", "at": "O116 O130", "share_percent": 62, "mixed_with": "bend of OH on two Al and Hf (27%)", "modes": 5, "harmonic_per_cm": {"r²SCAN+rVV10": 909, "rev-vdW-DF2": 889, "PBEsol": 883}, "range_per_cm": [889, 957], "harmonic_with_D_per_cm": 692}, {"assignment": "symmetric Hf–O stretch of O on two Al and Hf", "at": "O121", "share_percent": 31, "mixed_with": "skeletal bend at Al on six O (20%); bend of OH on two Al and Hf (16%)", "modes": 1, "harmonic_per_cm": {"r²SCAN+rVV10": 877, "rev-vdW-DF2": 856, "PBEsol": 849}, "bond_Å": {"r²SCAN+rVV10": 1.903, "rev-vdW-DF2": 1.909, "PBEsol": 1.902}, "force_constant_eV_per_Å2": 24.4}, {"assignment": "bend of OH on two Al and Hf", "at": "O128", "share_percent": 67, "mixed_with": "bend of OH on two Al (27%)", "modes": 1, "harmonic_per_cm": {"r²SCAN+rVV10": 847, "rev-vdW-DF2": 829, "PBEsol": 822}, "normal_intensity_km_per_mol": {"r²SCAN+rVV10": 0.2, "rev-vdW-DF2": 0.3, "PBEsol": 1.1}}, {"assignment": "bend of OH on two Al", "at": "O125", "share_percent": 50, "mixed_with": "bend of OH on two Al and Hf (44%)", "modes": 1, "harmonic_per_cm": {"r²SCAN+rVV10": 833, "rev-vdW-DF2": 813, "PBEsol": 811}, "harmonic_with_D_per_cm": 626, "normal_intensity_km_per_mol": {"r²SCAN+rVV10": 1.8, "rev-vdW-DF2": 2.2, "PBEsol": 3.5}}, {"assignment": "antisymmetric Hf–O stretch of O on two Al and Hf", "at": "O113", "share_percent": 55, "mixed_with": "skeletal bend at Al on six O (21%)", "coupling_percent": 5, "modes": 1, "harmonic_per_cm": {"r²SCAN+rVV10": 777, "rev-vdW-DF2": 762, "PBEsol": 751}, "harmonic_with_D_per_cm": 782, "bond_Å": {"r²SCAN+rVV10": 1.921, "rev-vdW-DF2": 1.928, "PBEsol": 1.923}, "force_constant_eV_per_Å2": 21.8}, {"assignment": "bend of OH on two Al and Hf", "at": "O128", "share_percent": 46, "mixed_with": "bend of OH on two Al (33%)", "modes": 2, "harmonic_per_cm": {"r²SCAN+rVV10": 749, "rev-vdW-DF2": 746, "PBEsol": 760}, "range_per_cm": [747, 752]}, {"assignment": "Al–O stretch of OH on two Al and Hf", "at": "O128", "share_percent": 76, "coupling_percent": 6, "modes": 1, "harmonic_per_cm": {"r²SCAN+rVV10": 687, "rev-vdW-DF2": 671, "PBEsol": 671}, "bond_Å": {"r²SCAN+rVV10": 1.819, "rev-vdW-DF2": 1.828, "PBEsol": 1.823}, "force_constant_eV_per_Å2": 10.7}, {"assignment": "antisymmetric Al–O stretch of OH on two Al", "at": "O118", "share_percent": 30, "mixed_with": "bend of OH on two Al (27%)", "coupling_percent": 7, "modes": 1, "harmonic_per_cm": {"r²SCAN+rVV10": 617, "rev-vdW-DF2": 606, "PBEsol": 601}, "normal_intensity_km_per_mol": {"r²SCAN+rVV10": 1.8, "rev-vdW-DF2": 2.2, "PBEsol": 5.2}, "bond_Å": {"r²SCAN+rVV10": 1.835, "rev-vdW-DF2": 1.847, "PBEsol": 1.846}, "force_constant_eV_per_Å2": 9.3}, {"assignment": "Al–O stretch of OH on two Al and Hf", "at": "O132", "share_percent": 23, "mixed_with": "motion of the slab's own bonds (20%); antisymmetric Al–O stretch of OH on two Al (17%)", "coupling_percent": 8, "modes": 1, "harmonic_per_cm": {"r²SCAN+rVV10": 603, "rev-vdW-DF2": 588, "PBEsol": 589}, "normal_intensity_km_per_mol": {"r²SCAN+rVV10": 0.0, "rev-vdW-DF2": 0.0, "PBEsol": 0.0}, "in_plane_intensity_km_per_mol": {"PBEsol": 0.2}, "bond_Å": {"r²SCAN+rVV10": 1.883, "rev-vdW-DF2": 1.894, "PBEsol": 1.888}, "force_constant_eV_per_Å2": 6.2}, {"assignment": "Hf–Cl stretch of Cl on Hf", "at": "Cl154", "share_percent": 73, "coupling_percent": 16, "modes": 1, "harmonic_per_cm": {"r²SCAN+rVV10": 329, "rev-vdW-DF2": 320, "PBEsol": 327}, "harmonic_with_D_per_cm": 328, "bond_Å": {"r²SCAN+rVV10": 2.408, "rev-vdW-DF2": 2.415, "PBEsol": 2.394}, "force_constant_eV_per_Å2": 10.0, "lower_modes": "Most of the intensity with this assignment is in modes under 300 cm⁻¹, which aren't given, if all three directions of the field are summed."}], "strongest_left_out_for_their_coupling": ["Al–O stretch of OH on two Al", "skeletal bend at Al on six O", "Al–O stretch of O on two Al and Hf", "bend of OH on two Al", "skeletal bend at OH on two Al"]}, "after_the_step": {"moving_atoms": "Al₆HfH₅O₈Cl", "modes_given": "20 of 63", "bands": [{"assignment": "O–H stretch of hydrogen-bonded OH on two Al", "at": "O128", "modes": 1, "harmonic_per_cm": {"r²SCAN+rVV10": 3834, "rev-vdW-DF2": 3699, "PBEsol": 3660}, "with_anharmonicity_per_cm": 3639, "harmonic_with_D_per_cm": 2792, "bond_Å": {"r²SCAN+rVV10": 0.958, "rev-vdW-DF2": 0.969, "PBEsol": 0.972}, "force_constant_eV_per_Å2": 50.1, "hydrogen_bond": "2.19 Å from H to O"}, {"assignment": "O–H stretch of OH on two Al", "at": "O125", "modes": 1, "harmonic_per_cm": {"r²SCAN+rVV10": 3827, "rev-vdW-DF2": 3695, "PBEsol": 3714}, "with_anharmonicity_per_cm": 3641, "harmonic_with_D_per_cm": 2785, "bond_Å": {"r²SCAN+rVV10": 0.96, "rev-vdW-DF2": 0.971, "PBEsol": 0.971}, "force_constant_eV_per_Å2": 50.0}, {"assignment": "O–H stretch of hydrogen-bonded OH on two Al", "at": "O118 O130", "modes": 1, "harmonic_per_cm": {"r²SCAN+rVV10": 3768, "rev-vdW-DF2": 3623, "PBEsol": 3582}, "with_anharmonicity_per_cm": 3564, "harmonic_with_D_per_cm": 2740, "normal_intensity_km_per_mol": {"r²SCAN+rVV10": 0.6, "rev-vdW-DF2": 0.5, "PBEsol": 0.2}, "bond_Å": {"r²SCAN+rVV10": 0.962, "rev-vdW-DF2": 0.974, "PBEsol": 0.978}, "force_constant_eV_per_Å2": 47.6, "hydrogen_bond": "2.01 Å from H to O"}, {"assignment": "O–H stretch of hydrogen-bonded OH on two Al", "at": "O118 O130", "modes": 1, "harmonic_per_cm": {"r²SCAN+rVV10": 3723, "rev-vdW-DF2": 3574, "PBEsol": 3519}, "with_anharmonicity_per_cm": 3517, "harmonic_with_D_per_cm": 2711, "normal_intensity_km_per_mol": {"r²SCAN+rVV10": 0.7, "rev-vdW-DF2": 0.7, "PBEsol": 0.8}, "bond_Å": {"r²SCAN+rVV10": 0.962, "rev-vdW-DF2": 0.973, "PBEsol": 0.978}, "force_constant_eV_per_Å2": 47.7, "hydrogen_bond": "2.00 Å from H to O"}, {"assignment": "O–H stretch of hydrogen-bonded OH on two Al", "at": "O116", "modes": 1, "harmonic_per_cm": {"r²SCAN+rVV10": 3652, "rev-vdW-DF2": 3496, "PBEsol": 3443}, "with_anharmonicity_per_cm": 3440, "harmonic_with_D_per_cm": 2658, "normal_intensity_km_per_mol": {"r²SCAN+rVV10": 0.1, "rev-vdW-DF2": 0.1, "PBEsol": 0.2}, "bond_Å": {"r²SCAN+rVV10": 0.968, "rev-vdW-DF2": 0.98, "PBEsol": 0.984}, "force_constant_eV_per_Å2": 45.3, "hydrogen_bond": "1.92 Å from H to O"}, {"assignment": "bend of OH on two Al", "at": "O116 O118 O130", "modes": 2, "harmonic_per_cm": {"r²SCAN+rVV10": 1043, "rev-vdW-DF2": 1032, "PBEsol": 1051}, "harmonic_with_D_per_cm": 770}, {"assignment": "symmetric Hf–O stretch of O on two Al and Hf", "at": "O113 O121 O132", "share_percent": 45, "mixed_with": "skeletal bend at Al on six O (26%); symmetric Al–O stretch of O on two Al and Hf (19%)", "modes": 1, "harmonic_per_cm": {"r²SCAN+rVV10": 887, "rev-vdW-DF2": 869, "PBEsol": 868}, "harmonic_with_D_per_cm": 887, "bond_Å": {"r²SCAN+rVV10": 1.912, "rev-vdW-DF2": 1.918, "PBEsol": 1.912}, "force_constant_eV_per_Å2": 24.3}, {"assignment": "bend of OH on two Al", "at": "O125", "modes": 1, "harmonic_per_cm": {"r²SCAN+rVV10": 852, "rev-vdW-DF2": 832, "PBEsol": 823}}, {"assignment": "antisymmetric Hf–O stretch of O on two Al and Hf", "at": "O113 O121 O132", "share_percent": 45, "mixed_with": "skeletal bend at Al on six O (16%)", "coupling_percent": 5, "modes": 1, "harmonic_per_cm": {"r²SCAN+rVV10": 794, "rev-vdW-DF2": 775, "PBEsol": 776}, "harmonic_with_D_per_cm": 791, "bond_Å": {"r²SCAN+rVV10": 1.914, "rev-vdW-DF2": 1.92, "PBEsol": 1.914}, "force_constant_eV_per_Å2": 24.0}, {"assignment": "bend of OH on two Al", "at": "O116 O118 O128 O130", "share_percent": 62, "coupling_percent": 6, "modes": 4, "harmonic_per_cm": {"r²SCAN+rVV10": 763, "rev-vdW-DF2": 751, "PBEsol": 759}, "range_per_cm": [745, 789], "by_field_per_cm": {"normal": 775, "in_plane": 762}}, {"assignment": "antisymmetric Hf–O stretch of O on two Al and Hf", "at": "O113 O132", "share_percent": 31, "mixed_with": "bend of OH on two Al (30%); skeletal bend at Al on six O (16%)", "coupling_percent": 5, "modes": 1, "harmonic_per_cm": {"r²SCAN+rVV10": 759, "rev-vdW-DF2": 742, "PBEsol": 746}, "bond_Å": {"r²SCAN+rVV10": 1.923, "rev-vdW-DF2": 1.929, "PBEsol": 1.923}, "force_constant_eV_per_Å2": 22.9}, {"assignment": "Al–O stretch of OH on two Al", "at": "O118", "share_percent": 52, "mixed_with": "bend of OH on two Al (22%)", "coupling_percent": 7, "modes": 1, "harmonic_per_cm": {"r²SCAN+rVV10": 693, "rev-vdW-DF2": 682, "PBEsol": 682}, "bond_Å": {"r²SCAN+rVV10": 1.831, "rev-vdW-DF2": 1.841, "PBEsol": 1.839}, "force_constant_eV_per_Å2": 9.7}, {"assignment": "symmetric Al–O stretch of OH on two Al", "at": "O128", "share_percent": 44, "coupling_percent": 8, "modes": 1, "harmonic_per_cm": {"r²SCAN+rVV10": 648, "rev-vdW-DF2": 633, "PBEsol": 633}, "bond_Å": {"r²SCAN+rVV10": 1.821, "rev-vdW-DF2": 1.831, "PBEsol": 1.827}, "force_constant_eV_per_Å2": 10.4}, {"assignment": "antisymmetric Al–O stretch of O on two Al and Hf", "at": "O113 O121 O132", "share_percent": 27, "mixed_with": "skeletal bend at Hf on Cl and three O (18%)", "coupling_percent": 8, "modes": 3, "harmonic_per_cm": {"r²SCAN+rVV10": 639, "rev-vdW-DF2": 623, "PBEsol": 619}, "range_per_cm": [618, 669], "harmonic_with_D_per_cm": 636, "bond_Å": {"r²SCAN+rVV10": 1.82, "rev-vdW-DF2": 1.831, "PBEsol": 1.83}, "force_constant_eV_per_Å2": 8.8}], "strongest_left_out_for_their_coupling": ["Al–O stretch of OH on two Al", "bend of OH on two Al", "skeletal bend at Al on six O", "symmetric Al–O stretch of OH on two Al", "skeletal bend at Hf on Cl and three O", "skeletal bend at OH on two Al"]}, "difference_spectrum": {"about": "r²SCAN+rVV10's harmonic spectrum of the moving groups alone, after the step less before, for a field along the normal, with Gaussian lines 20 cm⁻¹ wide at half height. These are its largest peaks above 1120 cm⁻¹ that come from the bands given, each as the km/mol of one line of the same height. A band that only shifts makes a loss beside a gain, though one of the two can be too low or too weak to be listed. Gases aren't included. Nor are any groups that were held, whose intensities can change by as much or more, as an adsorbate screens or turns them.", "peaks": [{"per_cm": 3828, "mostly": "O–H stretch of OH on two Al"}, {"per_cm": 3805, "mostly": "O–H stretch of OH on two Al"}, {"per_cm": 3778, "mostly": "O–H stretch of OH on two Al"}, {"per_cm": 3657, "mostly": "O–H stretch of weakly hydrogen-bonded OH on two Al and Hf"}, {"per_cm": 3605, "mostly": "O–H stretch of hydrogen-bonded OH on two Al"}], "held_groups": "By PBEsol's forces in fields of ±0.1 V/Å, and with each bond as a local mode, the held bonds' stretches' summed normal intensity goes from 84 to 94 km/mol for 13 O–H."}, "run_times": ["r²SCAN+rVV10 relaxation in VASP, after a rough warm-up in PBEsol, 2 runs (153 to 155 atoms): 823 to 996 s each on 32 vCPUs (AMD EPYC, Intel Xeon).", "r²SCAN+rVV10 force constants and dipole derivatives by finite differences in VASP, after a rough warm-up in PBEsol, 21 runs (153 to 155 atoms): 1,469 to 6,711 s each on 32 vCPUs (AMD EPYC, Intel Xeon).", "rev-vdW-DF2 relaxation in VASP, after a rough warm-up in PBEsol, 2 runs (153 to 155 atoms): 1,170 to 2,120 s each on 16 vCPUs (AMD EPYC).", "rev-vdW-DF2 force constants and dipole derivatives by finite differences in VASP, after a rough warm-up in PBEsol, 18 runs (153 to 155 atoms): 1,098 to 7,616 s each on 16 vCPUs (AMD EPYC, Intel Xeon).", "PBEsol relaxation in VASP, after a rough warm-up in PBEsol, 2 runs (153 to 155 atoms): 1,378 to 1,389 s each on 16 vCPUs (AMD EPYC).", "PBEsol force constants and dipole derivatives by finite differences in VASP, after a rough warm-up in PBEsol, 18 runs (153 to 155 atoms): 487 to 5,495 s each on 16 vCPUs (AMD EPYC, Intel Xeon).", "PBEsol Born charges by perturbation theory in VASP, after a rough warm-up in PBEsol, 2 runs (153 to 155 atoms): 13,308 to 17,571 s each on 16 vCPUs (AMD EPYC, Intel Xeon).", "PBEsol forces in two fields along the normal in VASP, after a rough warm-up in PBEsol, 2 runs (153 to 155 atoms): 562 to 711 s each on 16 vCPUs (AMD EPYC)."]}